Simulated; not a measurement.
{"formula": "Hf3NiCu2", "space_group": "Cmmm", "property": "electric field gradients and quadrupole couplings", "method": {"name": "r²SCAN", "program": "our DFT code", "known_error": "In our tests on 74 crystals, none a known magnet or with a U, 83 quadrupole couplings lay typically 10% from the measured ones, but small ones can be far off, and in four salts with nearly degenerate d orbitals Fe's Mössbauer splittings were mostly 1.6 to 3 times too large."}, "notes": ["The gradients are for atoms at rest. Vzz is the tensor's principal value of largest size. A coupling is the size of eQVzz/h, for the isotope's tabulated quadrupole moment Q (Stone, IAEA, INDC(NDS)-0833, 2021). A site's number counts its element's sites in the structure's order.", "Spin–orbit coupling is left out, which can move the gradients at and beside Hf. In our tests it moved some heavy elements' by next to nothing, and Bi's in Bi₂Se₃ by over half.", "The gradient at Ni is less sure than the known error says. In our repeats of gradients over 0.3 × 10²¹ V/m² that passed our other checks, our DFT code's and VASP's sizes differed by over a quarter at 17 of 48 sites of Ni and 12 of 44 of Ir, against 4% of all others.", "The gradients are those of the magnetic state, whose order, uneven filling of the orbitals or slight distortion can give a site a gradient or an asymmetry that the structure's symmetry forbids. Where it makes a site's atoms differ, the largest is given. An NQR line leaves out the hyperfine field of that order, which would split it."], "caution": "Some of these results are doubtful; see the notes after them.", "values": {"sites": {"Hf1": {"Vzz_1e21_V_per_m2": -7.12, "asymmetry": 0.65, "isotope": "177Hf", "quadrupole_coupling_size_MHz": 580, "highest_NQR_line_MHz": 119}, "Hf2": {"Vzz_1e21_V_per_m2": -2.99, "asymmetry": 0.88, "isotope": "177Hf", "quadrupole_coupling_size_MHz": 244, "highest_NQR_line_MHz": 47.9}, "Ni": {"Vzz_1e21_V_per_m2": -1.16, "asymmetry": 0.28, "isotope": "61Ni", "quadrupole_coupling_size_MHz": 4.53, "highest_NQR_line_MHz": 2.3}, "Cu": {"Vzz_1e21_V_per_m2": 0.26, "asymmetry": 0.67, "Vzz_axis": "along b", "isotope": "63Cu", "quadrupole_coupling_size_MHz": 1.4, "highest_NQR_line_MHz": 0.748}}}, "structure": {"cell": {"a": 4.544, "b": 13.638, "c": 3.17}, "sites": [["Hf", "2a", 0, 0, 0], ["Hf", "4i", 0, 0.3387, 0], ["Ni", "2c", 0.5, 0, 0.5], ["Cu", "4j", 0, 0.1756, 0.5]], "relaxed_in": "r²SCAN", "starting_structure": "a calculated one from the Alexandria database"}, "ground_state": {"method": "r²SCAN", "program": "our DFT code", "energy_above_hull_meV_per_atom": 98, "magnetic_order": "ferromagnetic", "kind_of_order_is_decided_in_this_method": false}, "notes_on_the_results": {"notes": ["At Cu, a coarser mesh of k-points changes the gradient by 8%.", "By Löwdin's projections, Cu's d orbitals hold 9.63 electrons, and dxy + dx²−y² − (dxz + dyz)/2 − dz² is 0.00, with z along the axis of Vzz. These counts move charge from anions to cations, so they compare only between sites with like neighbours, and to about 0.03 electron. A positive imbalance makes Vzz more positive, but uneven p orbitals, which aren't counted, often outweigh it.", "At Hf1, Hf2 and Ni, a coarser mesh of k-points may change the gradient by up to a quarter, or by 0.04 × 10²¹ V/m² where it is small.", "Where the asymmetry is near 1, Vzz's sign and axis say little.", "The remaining notes are on the crystal's structure and ground state.", "The magnetic order is undecided, since the lowest states are too close to rank with confidence. DFT often gives a metal weak moments that the real one lacks, so this one's may not be real."]}, "run_times": {"this_property": ["Our DFT code, r²SCAN single point with electric field gradients, 2 runs (6 atoms, spin-polarised): 2.2 min (3,888 k-points) and 2.3 min (1,920 k-points) on 16 vCPUs.", "Our DFT code, r²SCAN single point (6 atoms, 864 k-points, spin-polarised): 3.7 min on 4 vCPUs (Intel Xeon).", "Together these used 87 vCPU-minutes."]}}